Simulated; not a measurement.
{"formula": "EuCu2Ga3", "space_group": "P6/mmm", "property": "Mössbauer parameters", "of": {"nucleus": "151Eu"}, "method": {"name": "r²SCAN", "program": "dft", "known_error": "In our tests its isomer shifts missed 26 measured ones by 1.3 mm/s on average, of a range of 14."}, "notes": ["The parameters are for atoms at rest. Velocities are for the γ ray of 21.54 keV. The coupling is eQVzz, for the ground level's tabulated quadrupole moment Q of +903 mb (Stone, IAEA, INDC(NDS)-0833, 2021).", "The isomer shift is against EuF₃, from the density at the nucleus by a straight line that is fitted to the measured shifts of 26 sites. It spreads the shifts of Eu(II) about half as widely again as they are measured. For Eu(III) it has held only in oxides and a fluoride. Beside Cl and Br, r²SCAN left that ion partly divalent, and its shift 4 mm/s too low. We haven't compared this nucleus's calculated couplings with measured ones.", "Spin–orbit coupling is left out, which can move the gradients at and beside Eu. In our tests it moved some heavy elements' by next to nothing, and Bi's in Bi₂Se₃ by over half.", "The gradients are those of the magnetic state, whose order, uneven filling of the orbitals or slight distortion can give a site a gradient or an asymmetry that the structure's symmetry forbids.", "In a metal, Eu that is really trivalent or of intermediate valence can come out too nearly divalent, with a shift that is several mm/s too low.", "The remaining notes are on the crystal's structure and ground state.", "r²SCAN puts Eu's filled 4f levels too high, which narrows the gap of a compound of divalent Eu or closes it, and its volume can be 5% too small. It also binds trivalent Eu too weakly, by about 0.6 eV for each Eu atom beyond its usual error, in our test against measurement.", "r²SCAN can choose the wrong magnetic order in a metal."], "values": {"sites": {"Eu": {"isomer_shift_mm_per_s": -8.5, "quadrupole_coupling_mm_per_s": 9.54, "Vzz_1e21_V_per_m2": 7.59, "asymmetry": 0, "Vzz_axis": "along c"}}}, "structure": {"cell": {"a": 5.37, "c": 4.061}, "sites": [["Eu", "1a", 0, 0, 0], ["Cu", "2c", "1/3", "2/3", 0], ["Ga", "3g", 0.5, 0, 0.5]], "relaxed_in": "r²SCAN", "starting_structure": "a calculated one from the Open Quantum Materials Database"}, "ground_state": {"method": "r²SCAN", "program": "dft", "energy_above_hull_meV_per_atom": 20, "magnetic_order": "antiferromagnetic"}, "notes_on_the_results": {"notes": ["No hyperfine field is given, since in our tests at Eu and Gd its contact part was 3 to 8 times the whole measured field."]}, "run_times": {"this_property": ["r²SCAN single point with electric field gradients, 2 runs (12 atoms, spin-polarised): 19 s (486 k-points) and 48 s (1,152 k-points) on 16 vCPUs (Intel Xeon)."]}}